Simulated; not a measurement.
{"formula": "CuI", "space_group": "F-43m", "property": "a first look at the phonon spectrum and its stability", "method": {"name": "harmonic phonons in a learned potential, starting from the crystal as relaxed in r²SCAN+rVV10", "program": "the learned potential PET-OMat", "settings": {"potential": "PET-OMat"}, "run_in": "PET-OMat", "by_quantity": ["standard entropy: PET-OMat, harmonic, on a structure that the potential relaxed and DFT didn't, at 298 K", "heat capacity: PET-OMat, harmonic, at constant volume, on a structure that the potential relaxed and DFT didn't, at 298 K", "highest phonon at Γ without LO–TO splitting: PET-OMat, harmonic, on a structure that the potential relaxed and DFT didn't"], "in_general": "The potential, and not DFT, relaxes the crystal. Force constants come from moving each atom in a supercell. A potential has no electric fields or spins, so the LO–TO splitting is missing. In PET-MAD, 14 of 217 non-magnetic crystals known at room temperature have imaginary modes, and nine in ten of the stable ones' entropies lie within 8% of measured ones (CRC Handbook; Robie and Hemingway, 1995). The potential gives the forces, and no DFT is run. Our own scripts relax the crystal, and find the force constants and frequencies at the calculated wavevectors. phonopy interpolates, and the scripts sum over its modes."}, "notes": ["Dispersion: every mode's frequency in cm⁻¹ along three lines from Γ, in the reciprocal axes of the conventional cell, up to the wave that doubles the primitive cell. A point with * is interpolated."], "structure": {"cell": {"a": 5.981}, "sites": [["Cu", "4a", 0, 0, 0], ["I", "4c", 0.25, 0.25, 0.25]], "relaxed_in": "r²SCAN+rVV10", "starting_structure": "a measured one from the Crystallography Open Database"}, "values": {"has_no_imaginary_phonon_by_a_learned_potential": true, "lowest_optical_phonon_at_Γ_(negative_if_imaginary)_by_a_learned_potential_in_cm⁻¹": 124, "highest_phonon_at_Γ_without_the_LO_shift_by_a_learned_potential_in_cm⁻¹": 124, "lowest_phonon_among_the_waves_that_double_the_cell_(negative_if_imaginary)_by_a_learned_potential_in_cm⁻¹": 29, "most_imaginary_phonon_(negative_or_0_if_there_is_none)_by_a_learned_potential_in_cm⁻¹": 0, "top_of_the_phonon_spectrum_by_a_learned_potential_in_cm⁻¹": 141, "mean_phonon_frequency_by_a_learned_potential_in_cm⁻¹": 95, "ratio_of_the_lowest_phonon_gap's_upper_edge_to_its_lower_(1_if_there_is_no_gap)_by_a_learned_potential": 1, "zero-point_energy_by_a_learned_potential_in_meV_per_atom": 17.6, "vibrational_entropy_at_298_K_by_a_learned_potential_in_J/(K·mol_of_atoms)": 48.1, "harmonic_heat_capacity_at_298_K_by_a_learned_potential_in_J/(K·mol_of_atoms)": 24.4}, "notes_on_the_results": {"notes": ["Harmonic phonons in the learned potential PET-OMat, which learned PBE, from moving each atom in a supercell at least 20 Å across. The potential itself relaxed the crystal, to 27.81 Å³ per atom, and every value here is for that structure, which DFT didn't relax. The potential has no electric fields, so a polar insulator's LO–TO splitting is missing, and the top of its spectrum may be too low.", "Stability: no mode is imaginary at the wavevectors that were calculated, and the interpolation finds none between them, though it can miss a weak instability to a uniform strain.", "At Γ the optical modes are at 124 (×3) cm⁻¹. The whole spectrum's top is 141 cm⁻¹.", "On the zone's boundary, where a wave doubles the cell, the lowest mode at each point is 29 cm⁻¹ at L and 42 cm⁻¹ at X. The softest has 57% of its kinetic energy on I and 43% on Cu, and moves the atoms mostly across the wavevector. Cu moves furthest.", "The spectrum has no gap wider than 6 cm⁻¹.", "The mean frequency is 95 cm⁻¹. By element it is 95 for Cu and 95 for I. At 298 K the root-mean-square displacement along one axis is 0.180 Å for Cu and 0.138 Å for I.", "The zero-point energy is 17.6 meV per atom, and the vibrational free energy, with it, is −70 meV per atom at 298 K, −251 at 600 K and −550 at 1000 K. At 298 K the entropy is 48.1 and the heat capacity at constant volume 24.4 J/(K·mol of atoms), which is 98% of 3R. These leave out anharmonicity, thermal expansion and any part of the electrons or spins.", "Along (ζ, 0, 0), ζ = 0: 0 (×3), 124 (×3); ζ = 1/4*: 24 (×2), 39, 126 (×2), 133; ζ = 1/2: 36 (×2), 74, 129 (×2), 139; ζ = 3/4*: 41 (×2), 101, 132 (×2), 133; ζ = 1: 42 (×2), 117, 124, 134 (×2).", "Along (ζ, ζ, 0), ζ = 0: as above; ζ = 1/4: 20, 33, 57, 125, 127, 139; ζ = 1/2: 33, 52, 91, 128, 129, 139; ζ = 3/4: 40, 54, 111, 121, 132, 140; ζ = 1: 42 (×2), 117, 124, 134 (×2).", "Along (ζ, ζ, ζ), ζ = 0: as above; ζ = 1/8*: 16 (×2), 39, 125 (×2), 133; ζ = 1/4*: 25 (×2), 72, 127 (×2), 139; ζ = 3/8*: 28 (×2), 95, 128 (×2), 136; ζ = 1/2: 29 (×2), 103, 128 (×2), 135."]}, "run_times": {"this_calculation": ["The learned potential PET-OMat, relaxation, and finite-displacement phonons in a supercell (256 atoms, 12 displacements): 14 s on 4 vCPUs (AMD EPYC).", "phonopy, phonon spectrum and thermal properties from given force constants (2 atoms): 2 s on 4 vCPUs (AMD EPYC).", "phonopy, phonon dispersion from given force constants (2 atoms): 2 s on 4 vCPUs (AMD EPYC).", "Together these used 72 vCPU-seconds."]}}